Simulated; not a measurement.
{"formula": "HgCd2F6", "space_group": "P4_2/mnm", "property": "Bader charges", "method": {"name": "r²SCAN, with Bader's analysis of the density", "program": "our DFT code", "known_error": "In our tests on over 100 crystals, our DFT code's and VASP's mean charges of an element differed by 0.01 e in the median, and by about 0.3 e at most, in perchlorates, where our DFT code's match a calculation with all the electrons."}, "notes": ["A Bader charge is not an oxidation state: in a salt it's usually smaller, and in an alloy it also counts how the atoms share the space.", "Our own script averages the atoms' charges, and gives any maximum of the density on a bond between two like atoms of a non-metal or metalloid to those atoms.", "The values leave out spin–orbit coupling.", "The remaining notes are on the crystal's structure and ground state.", "The gap of a halide in r²SCAN is typically 25 to 35% too narrow, by our tests.", "With spin–orbit coupling a gap in r²SCAN is usually too narrow, so it needn't be nearer the real one than the gap without."], "values": {"mean_charges_e": {"Hg": 1.36, "Cd": 1.52, "F": -0.73}, "mean_basin_volumes_Å3": {"Hg": 18.7, "Cd": 14.7, "F": 15.6}}, "structure": {"cell": {"a": 5.136, "c": 10.729}, "sites": [["Hg", "2a", 0, 0, 0], ["Cd", "4e", 0, 0, 0.3332], ["F", "4f", 0.3122, 0.3122, 0], ["F", "8j", 0.3045, 0.3045, 0.3282]], "relaxed_in": "r²SCAN", "starting_structure": "a calculated one from the Alexandria database"}, "ground_state": {"method": "r²SCAN", "program": "our DFT code", "energy_above_hull_meV_per_atom": 51, "magnetic_order": "none"}, "run_times": {"this_property": ["Our DFT code, r²SCAN single point with Bader charges (18 atoms, 128 k-points): 38 s on 4 vCPUs (Intel Xeon)."]}}